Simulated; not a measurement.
{"what": "One Ar atom of 50 eV hits β-Si₃N₄(0001) with 6.0 NH₂ and 6.0 NH per nm², after adding 5.3 HCl per nm², along the normal, as an ion from a plasma would", "aimed_at": "point 1 of an evenly scattered sequence", "series": "Other records change one of the energy, the projectile, the angle, the aim and the surface.", "method": "Born–Oppenheimer dynamics on r²SCAN forces from plane-wave PAW DFT in VASP, at a cutoff of 400 eV, with the PAW files Si_GW, N_GW_new, H_GW, Cl_h and Ar_GW, the Γ point, Gaussian smearing of 0.08 eV and no dipole correction. Our script moved the atoms by velocity Verlet, with a varying time step. The slab was relaxed in r²SCAN, to forces of 0.03 eV/Å, and starts at rest, with no thermal or zero-point motion. The Ar arrives as a neutral atom with 50 eV far from the surface, and stands for an ion that has been neutralised on its way in. The atoms at the slab's back are on weak springs, with friction and a mass of at least 16 daltons, so that they take up the shock as a deep solid would. Atoms over 4.9 Å to the side of the first contact have a weaker friction, which takes up what would have spread sideways, unless the projectile has touched them or they're off their sites. Spin-polarised states are tried as atoms come loose. They're also tried every 70 steps while a bond is broken. Up to 32 more trials come every four steps while a recoil of B, C, N, O, S, Se, Mo or W that has been torn from its bonds has no moment, or has come back with a high spin (when a lower one is tried), and up to 20 of them every ten steps while a bond is broken and there's no spin. A torn recoil counts as loose. If a trial's state is lower, and the atom or group that gains the moment is loose, that gets the difference back as motion, having been pulled back by too high a state. Otherwise the difference is lost. Whatever comes clear of the slab is taken out of the cell, and its energy is corrected for the rest of its way by calculating it and the slab apart. The run ends 60 fs after the last atom had 1 eV or was on its way out, or at a limit of time or steps. It goes on for up to 510 fs after the hardest collision while a halogen, or a projectile heavier than He, is driven in and most of the energy is potential, since it may then rebound. This one reached its limit at 370 fs, and was continued while something was on its way out, for up to half as long again. If a bond has changed, an atom other than H is over 2 Å from its place, or the slab has gained or lost an atom, it's then relaxed with its back held, which is a sudden quench.", "surface": "The slab was cut from the bulk crystal, with five atomic planes. Its lowest layers are held at the bulk's places, and their cut bonds are capped with H. Its top was annealed with the learned potential PET-MAD-S 1.6, and r²SCAN+rVV10 then chose among several forms. The crystal's own narrow channels run straight through the slab, to its held back. The modified layer is the lowest of 12,203 structures that a search on learned potentials tried, of which r²SCAN+rVV10 in our DFT code relaxed and ranked the best. It needn't be the form that a plasma leaves. The cell is Si₄₅Cl₈N₆₉H₅₃, over 150 Å², and 12.7 Å thick. Here only 60 atoms count as its back, and the rest are free. Before the impact, as judged by distance, 3 of the cell's 8 Cl atoms are already bonded to the host (as 3 SiCl), and these molecules or ions lie loose on it: 5 Cl and 3 NH₄.", "known_errors": "This is one trajectory, and no yield or mean. The first collision changes smoothly with the aim and the energy, but what leaves and what damage stays can change wholly with a shift of a few tenths of an Å, as a real surface's vibrations would bring. The surface is undamaged, where one under a plasma is soon disordered. The electrons stay in their ground state, so an ion's neutralisation energy and any heating of the electrons are left out. Along the part of its path that lies no more than 1 Å outside the slab, Lindhard and Scharff's formula puts the projectile's loss to them at 5.0 eV (10% of its energy), which is only a rough guide for so slow an atom, and ignores the slab's gap, which should lessen it. The usual cells' sizes and frictions were tested with the learned potential NEP89 and a ZBL repulsion, on 780 impacts of Ar at 25 to 75 eV on 13 surfaces, against cells of about 800 to 1,500 atoms, which for the amorphous ones were wider but no deeper. The projectile's fate was the same in 97%, and the energy that it kept differed by a mean 0.4% of the impact's. Where either cell lost an atom off its top, both lost as many in about 70%. The counts of broken bonds differed by 28% of their mean. This sort of impact hasn't been checked against measurements.", "doubts": ["Some of these results are doubtful; see the notes after them."], "depths": "Depths count down from the host's top, which is the highest atom of its own elements in the slab at rest, outside any loose molecule, and are negative above that. Bonds are judged by distance.", "first_atoms_near_the_line_of_flight_in_r²SCAN": [{"atom": "Cl", "depth_Å": -2.54, "off_the_line_by_Å": 1.56, "bonded_to": "nothing", "its_shortest_bond_Å": 2.14}, {"atom": "H", "depth_Å": -0.72, "off_the_line_by_Å": 0.6, "bonded_to": "1 N", "its_shortest_bond_Å": 1.05, "Bader_charge_e": 0.56}, {"atom": "N", "depth_Å": 0.07, "off_the_line_by_Å": 0.74, "bonded_to": "1 Si and 3 H", "its_shortest_bond_Å": 1.03, "Bader_charge_e": -1.7}, {"atom": "H", "depth_Å": 0.12, "off_the_line_by_Å": 0.97, "bonded_to": "1 N", "its_shortest_bond_Å": 1.03, "Bader_charge_e": 0.55}], "outcome_in_r²SCAN": "The Ar goes right through the slab, and keeps 3.40 eV (6.8% of its energy). Nothing else leaves within 399 fs. The impact reaches the slab's back, so the slab wasn't relaxed.", "the_trajectory_in_r²SCAN": {"fs": 399, "steps": 432, "its_closest_approaches_Å": {"Cl": 1.87, "H": 1.56, "N": 1.8, "Si": 1.82}, "falls_to_a_lower_electronic_state": ["0.04 eV at 179 fs"], "what_came_clear": [{"what": "Ar", "through": "the back", "clear_after_fs": 399, "kinetic_energy_far_away_eV": 3.4, "degrees_from_the_normal": 5, "turned_by_degrees": 5, "cost_of_the_rest_of_its_way_when_taken_out_eV": 0.03}], "greatest_kinetic_energy_of_one_of_the_slab's_atoms_eV": {"Si": {"in_the_trajectory": 3.77, "from_a_head-on_collision_of_two_free_atoms": 48.48}, "N": {"in_the_trajectory": 4.56, "from_a_head-on_collision_of_two_free_atoms": 38.44}, "H": {"in_the_trajectory": 1.52, "from_a_head-on_collision_of_two_free_atoms": 4.8}, "Cl": {"in_the_trajectory": 6.13, "from_a_head-on_collision_of_two_free_atoms": 49.82}}, "where_the_energy_is_at_the_end_eV": {"the_motion_of_all_that_left": 3.4, "the_motion_of_all_that_stayed": 10.14, "potential_energy": 14.62, "taken_up_by_friction": 22.29, "lost_in_changes_of_electronic_state": 0.04, "lost_by_the_total's_error": -0.49}, "some_steps": {"columns": ["fs", "the projectile's depth, Å", "its kinetic energy, eV", "its nearest atom, Å", "the slab's kinetic energy, eV", "the potential energy, eV"], "rows": [[0.8, -5.86, 50.01, "Cl 3.67", 0.0, -0.01], [5.0, -5.21, 49.89, "Cl 3.09", 0.0, 0.1], [9.2, -4.56, 49.15, "Cl 2.56", 0.01, 0.82], [13.4, -3.92, 46.34, "Cl 2.11", 0.14, 3.49], [17.7, -3.29, 41.59, "Cl 1.88", 1.35, 7.04], [22.3, -2.67, 40.29, "Cl 2.00", 4.36, 5.29], [26.9, -2.06, 40.48, "H 1.81", 6.21, 3.22], [31.5, -1.47, 35.88, "H 1.66", 7.05, 6.97], [34.4, -1.15, 31.39, "H 1.56", 9.0, 9.53], [61.5, 1.13, 15.12, "Si 1.83", 15.16, 19.5], [130.8, 4.12, 2.22, "Si 2.34", 18.46, 25.87], [279.6, 7.07, 1.01, "N 2.54", 11.88, 21.96], [391.7, 10.71, 3.44, "H 3.20", 9.2, 15.86]]}}, "the_hardest_collision": {"about": "The step with the greatest force on the projectile, before anything had left. Its potential energy counts from the slab at rest and the projectile far away, and is a single point in each method on r²SCAN's structures.", "fs": 34.4, "depth_Å": -1.15, "nearest_atom": "H", "distance_Å": 1.56, "r²SCAN_force_eV_per_Å": 22.1, "the_projectile's_kinetic_energy_eV": 31.39, "potential_energy_eV": {"r²SCAN": 9.53, "r²SCAN+rVV10": 9.34, "PBEsol": 8.91, "RPBE": 10.15}, "the_methods'_spread": "1.24 eV, which is 2% of the impact's energy", "potential_energy_in_tests_eV": {"r²SCAN with a cutoff of 600 eV": 9.49, "r²SCAN with more k-points": 9.53}}, "starting_structure": {"about": "36 atoms at and beneath the first contact, relaxed in r²SCAN. All places are in Cartesian Å, with x and y from the aim, and z from the host's top. The line of flight crosses x = y = 0 at z = 6.07.", "cell": [[-6.579, 11.395, 0.0], [-6.579, -11.395, 0.0], [0.0, 0.0, 26.7]], "r²SCAN_gap_on_these_k-points_eV": 4.71, "atoms": ["H 2.13 1.93 2.69", "Cl -0.12 1.56 2.54", "N 3.12 1.90 2.40", "H -3.06 1.27 2.25", "H 3.38 0.91 2.25", "H 3.23 2.39 1.45", "Cl 3.37 -0.95 1.14", "H 0.35 0.49 0.72", "H -0.39 3.09 0.66", "H 1.69 -0.38 0.27", "Cl -0.74 -3.85 0.23", "Cl -3.06 -0.38 0.22", "H -1.41 4.34 0.19", "N 0.73 -0.09 -0.07", "H 0.18 -0.95 -0.12", "N -0.74 3.64 -0.12", "H -2.82 -3.27 -0.78", "H 3.51 0.41 -0.83", "H 1.93 -2.41 -0.88", "H -1.48 1.63 -0.95", "N 1.28 2.36 -1.42", "Si 0.21 3.75 -1.53", "Si 2.99 2.58 -1.54", "Si 0.27 -3.87 -1.59", "Si -3.59 -1.22 -1.62", "Si 0.56 0.84 -1.63", "N 1.24 -2.46 -1.63", "N 3.67 1.01 -1.64", "N -2.90 -2.76 -1.66", "N -1.11 1.02 -1.69", "N 1.02 -0.04 -3.03", "Si 1.74 -1.62 -3.04", "N -3.10 -0.40 -3.05", "Si -2.11 1.01 -3.06", "Si 0.58 0.79 -4.50", "N -1.14 0.96 -4.50"]}, "notes_on_the_results": {"doubts": ["The run reached its limit of steps at 370 fs, and was stopped at 399, while an atom was still fast or loose or might rebound, so more might yet have happened."]}, "run_times": ["r²SCAN relaxation in VASP (175 atoms): 1,092 s on 32 vCPUs (AMD EPYC).", "single points of a free atom or molecule in VASP, in several spin states (r²SCAN), 2 runs (1 atoms): 32 to 34 s each on 16 vCPUs (AMD EPYC, Intel Xeon).", "a leg of a r²SCAN trajectory in VASP, 15 runs (176 atoms): 1,583 to 7,899 s each on 32 vCPUs (AMD EPYC, Intel Xeon).", "single points in VASP (r²SCAN, r²SCAN+rVV10, PBEsol, RPBE), 2 runs (175 to 176 atoms): 266 to 415 s each on 32 vCPUs (AMD EPYC).", "single points of a free atom or molecule in VASP, in several spin states (r²SCAN, r²SCAN+rVV10, PBEsol, RPBE) (1 atoms): 54 s on 16 vCPUs (AMD EPYC).", "r²SCAN single point in VASP, with Bader's charges by critic2 (175 atoms): 189 s on 32 vCPUs (Intel Xeon).", "single point in VASP (r²SCAN), 4 runs (175 to 176 atoms): 240 to 440 s each on 32 vCPUs (AMD EPYC, Intel Xeon)."]}